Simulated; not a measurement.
{"formula": "V9Ga2Sn", "space_group": "Pmmm", "property": "orbital make-up of the electronic states", "method": {"name": "r²SCAN, with Löwdin's projections of the states", "program": "our DFT code", "known_error": "In our tests on 61 crystals, our DFT code and VASP agreed within 0.05 eV on a centre and 1 point on a share nine times in ten, but another choice of orbitals often changes a share by 10 to 60% of itself, and typically moves a centre by 0.1 eV, or by 0.3 for an early metal's d and 0.7 for a metal's p."}, "notes": ["Our DFT code projects the states on free atoms' orbitals, made orthogonal by Löwdin's method, and our own script averages over energy, so counts and shares are approximate.", "A shell's centre is the mean energy of the middle 80% of its filled states, over all its element's atoms, and its marks are the means around their 10% and 90% points. Its count includes its share of the bonds, so a formally empty shell has one too.", "Energies are from the Fermi level, and states are counted down to −17 eV. A shell may have gaps between its marks, so its centre is a mean and needn't be a level. Weight in a distant band can pull a mark far out, and the centre too.", "Densities of states are of both spins, and are converged to about 5%, except beside narrow peaks and in dips. Those at the Fermi level are averaged over about 0.1 eV, so beside a steep edge they take in its tail.", "The rest of the states lies in shells that aren't named, such as most elements' outer s, or in no orbital, as between the atoms. Most metals' empty p shells aren't projected on, so their neighbours' counts and shares take in part of that weight.", "These states are calculated without spin–orbit coupling, which would split Sn 5p.", "The remaining notes are on the crystal's structure and ground state.", "r²SCAN can give a metal moments that are too large, or that the real one lacks, and can choose the wrong order."], "caution": "The crystal's structure or ground state is in some doubt; see the notes after the results.", "values": {"filled_shells": {"V 3d": {"electrons_per_atom": 4.0, "centre_eV": -1.52, "lower_mark_eV": -3.4, "upper_mark_eV": -0.3}, "Ga 4s": {"electrons_per_atom": 1.2, "centre_eV": -7.22, "lower_mark_eV": -8.1, "upper_mark_eV": -4.5}, "Ga 4p": {"electrons_per_atom": 2.8, "centre_eV": -2.81, "lower_mark_eV": -4.7, "upper_mark_eV": -1.0}, "Sn 5s": {"electrons_per_atom": 1.3, "centre_eV": -8.73, "lower_mark_eV": -9.6, "upper_mark_eV": -5.5}, "Sn 5p": {"electrons_per_atom": 3.2, "centre_eV": -3.51, "lower_mark_eV": -5.0, "upper_mark_eV": -1.3}}, "states_at_the_fermi_level_per_eV_per_atom": 0.87, "mean_states_per_eV_per_atom_in_ranges_from_the_fermi_level": {"−1.5 to 0 eV": 1.07, "−0.3 to 0 eV": 1.06, "0 to 0.3 eV": 0.83, "0 to 1.5 eV": 0.78}, "shares_at_the_fermi_level_percent": {"V 3d": 87, "Ga 4p": 4, "Sn 5p": 2, "the rest": 7}, "states_at_the_fermi_level_per_eV_per_atom_of_its_element": {"V 3d": 1.01, "Ga 4s": 0.014, "Ga 4p": 0.21, "Sn 5s": 0.013, "Sn 5p": 0.16}}, "structure": {"cell": {"a": 4.877, "b": 4.889, "c": 14.443}, "sites": [["V", "2i", 0.2408, 0, 0], ["V", "2n", 0, 0.2424, 0.5], ["V", "2t", 0.5, 0.5, 0.0808], ["V", "2t", 0.5, 0.5, 0.2432], ["V", "2t", 0.5, 0.5, 0.4177], ["V", "4u", 0, 0.2416, 0.1596], ["V", "4w", 0.2555, 0, 0.3322], ["Ga", "1d", 0.5, 0, 0.5], ["Ga", "1e", 0, 0.5, 0], ["Ga", "2s", 0.5, 0, 0.1654], ["Sn", "2r", 0, 0.5, 0.3301]], "relaxed_in": "r²SCAN", "starting_structure": "a calculated one from the Materials Project"}, "ground_state": {"method": "r²SCAN", "program": "our DFT code", "energy_above_hull_meV_per_atom": 46, "magnetic_order": "antiferromagnetic"}, "notes_on_the_results": {"notes": ["Within 1.5 eV of the Fermi level the density of states, per eV and atom and averaged over about 0.1 eV, is highest (1.38) at the lower end of that range. Within 1.5 eV of the Fermi level it is lowest (0.55) at +0.65 eV.", "The remaining notes are on the crystal's structure and ground state.", "In its magnetic order, a distortion shifts atoms by up to 0.04 Å, which is averaged out in the structure that is given."]}, "run_times": {"this_property": ["Our DFT code, r²SCAN single point with density of states (48 atoms, 75 k-points, 500-point k-mesh for the density of states, spin-polarised): 21 min on 16 vCPUs (Intel Xeon)."]}}